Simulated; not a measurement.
{"formula": "WO2", "space_group": "P2_1/c", "property": "orbital make-up of the electronic states", "method": {"name": "r²SCAN+U (U = 3 eV on W), with Löwdin's projections of the states", "program": "our DFT code", "known_error": "In our tests on eleven compounds of Cr to Ni, VASP's U, which acts on other orbitals than our DFT code's, gave the d states 1 to 9 points more of the valence edge, in one made the lowest empty state another band's, and moved the d states' centre up by up to 0.4 eV and the anion's p down by up to 0.6 in the five where those were compared, while another choice of orbitals often changes a share by 10 to 60% of itself."}, "notes": ["Our DFT code projects the states on free atoms' orbitals, made orthogonal by Löwdin's method, and our own script averages over energy, so counts and shares are approximate.", "A shell's centre is the mean energy of the middle 80% of its filled states, over all its element's atoms, and its marks are the means around their 10% and 90% points. Its count includes its share of the bonds, so a formally empty shell has one too.", "What a shell has below the lowest energy that is counted, as in the 2s bands of N, O and F, is left out, so its count can be short.", "Energies are from the valence-band top, and states are counted down to −12 eV. A shell may have gaps between its marks, so its centre is a mean and needn't be a level. Weight in a distant band can pull a mark far out, and the centre too.", "The U lowers the filled states of the shell that it acts on and raises the empty ones, so these figures depend on its size.", "The shares of the highest filled and the lowest empty state are means over any states that are degenerate with them. Those within 0.3 eV can differ, since a flatter band nearby can outweigh that state.", "The rest of the states lies in shells that aren't named, such as most elements' outer s, or in no orbital, as between the atoms. Most metals' empty p shells aren't projected on, so their neighbours' counts and shares take in part of that weight.", "These states are calculated without spin–orbit coupling, which would split W 5d.", "The remaining notes are on the crystal's structure and ground state.", "A real form can lie above another if it is made at high pressure or temperature. DFT can also misrank two forms, as r²SCAN puts rutile above anatase, and hcp Co above bcc.", "The gap in r²SCAN+U may be too narrow, but a U on Mo or W can also open a gap in a crystal that is really a metal.", "The magnetic orders were compared without spin–orbit coupling, which is strong on W, and can change which is lowest.", "r²SCAN+U can choose the wrong magnetic order, or give one to a crystal that really has none.", "A U can give moments to a compound with one d electron that really has none, as it does the metal SrVO₃, and VO₂, whose ions really pair."], "caution": "The crystal's structure or ground state is in some doubt; see the notes after the results.", "values": {"filled_shells": {"W 5d": {"electrons_per_atom": 3.6, "centre_eV": -4.28, "lower_mark_eV": -8.0, "upper_mark_eV": -0.7}, "O 2p": {"electrons_per_atom": 4.9, "centre_eV": -5.28, "lower_mark_eV": -7.8, "upper_mark_eV": -2.9}}, "shares_within_0.3_eV_of_the_valence_band_top_percent": {"W 5d": 59, "O 2p": 38, "the rest": 2}, "shares_within_0.3_eV_of_the_conduction_band_bottom_percent": {"W 5d": 90, "O 2p": 9, "the rest": 1}, "shares_of_the_highest_filled_state_percent": {"W 5d": 56, "O 2p": 42, "the rest": 2}, "shares_of_the_lowest_empty_state_percent": {"W 5d": 94, "O 2p": 5, "the rest": 1}}, "structure": {"cell": {"a": 5.747, "b": 4.896, "c": 5.686, "beta": 121.09}, "sites": [["W", "4e", 0.2359, 0.0082, 0.0148], ["O", "4e", 0.1076, 0.7168, 0.7311], ["O", "4e", 0.3938, 0.1987, 0.8015]], "relaxed_in": "r²SCAN+U (U = 3 eV on W)", "starting_structure": "a calculated one from the Open Quantum Materials Database"}, "ground_state": {"method": "r²SCAN+U", "program": "our DFT code", "energy_above_hull_meV_per_atom": 10, "magnetic_order": "antiferromagnetic", "kind_of_order_is_decided_in_this_method": false}, "notes_on_the_results": {"notes": ["The remaining notes are on the crystal's structure and ground state.", "The crystal lies 10 meV per atom above another structure of this formula, one from the Materials Project in space group P4_2/mnm.", "One compound that might be among its lowest competing phases, W₈O₂₁ (from the Materials Project, space group Pbam, with 116 atoms in its primitive cell), went uncalculated, so the energy above the hull may be too low.", "The lowest calculated mixture of competing phases rests on the fitted energy of W, with which that metal's compounds are usually off by 0.1 eV for each of its atoms, and seldom by over 0.3. Alloys and other metal-rich compounds of W are left out in r²SCAN+U, and one of them might lower the mixture.", "The magnetic order is undecided, since a last start reached a state below the one that is given, and no other orders were tried there.", "Relaxed from the opposed order's symmetrised structure, with the net moment held at 8 μB in the primitive cell, the crystal reaches a state with parallel spins that lies 29 meV per W below the state that is given.", "The electrons with a U may settle in several states, and this is the lowest that a search found in this cell.", "A U works against bonds between atoms of Mo or W, and favours moments in their place: in our tests with r²SCAN, it removed the pairs of MoO₂'s measured structure, and took the real La₂Mo₂O₇ from 9 to 67 meV per atom above the hull. This crystal has such bonds, so its energy above the hull is probably too high. Here such atoms have moments and lie near enough to bond, so those moments, the structure and any gap may be false."]}, "run_times": {"this_property": ["Our DFT code, r²SCAN+U single point with density of states (24 atoms, 90 k-points, 720-point k-mesh for the density of states, spin-polarised): 95 s on 16 vCPUs (AMD EPYC)."]}}